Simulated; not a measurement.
{"film": "Ir", "face": "Ir(211)", "precursor": "Ir(C2H4)2Cp", "co_reactants": ["O2"], "abbreviations": {"CpH": "cyclopentadiene, C5H6", "Cp": "cyclopentadienyl, C5H5"}, "about": "A calculated cycle of thermal atomic layer deposition (ALD), in growth on one face of the film itself, so it says nothing of nucleation on another material. Its values are calculated, and use a measurement only where they say so. The precursor and the process may never have been tried, and volatility wasn't calculated. * marks an adsorbed species, (g) a gas and (s) a solid. Formulas show which atoms are joined, and no multiple bonds.", "caveat": "In rev-vdW-DF2's tests of this slab with Cl, CO and an adatom, a finer k-mesh than the energies' moved an energy of adsorption by up to 0.008 eV (0.4%), a wider cell (where the site was the same) by 0.009 eV (0.5%), and more held layers by 0.02 eV (1.2%), where the percentages are of those energies' mean size.", "series": ["Thermal ALD on Ir(211) with O2, in which the metal's precursor changes", "Thermal ALD on Ir(211) from Ir(C2H4)2Cp, in which the co-reactant changes", "Thermal ALD from Ir(C2H4)2Cp and O2, in which the film or its face changes"], "conditions": "Ir(C2H4)2Cp at 10 Pa for 2 s, then O2 at 100 Pa for 10 s, each followed by 5 s in vacuum.", "method": {"slab": "The slab was cut from the crystal at rev-vdW-DF2's lattice (a = 3.859 Å), and is 8.5 Å thick, with its lowest 50% of atoms held. It has (111) terraces three atoms wide, between (100) steps.", "dft": "Plane-wave PAW DFT in our DFT code. Each adsorbed fragment and each step was calculated alone on a slab about 11 to 14 Å wide. Learned potentials proposed poses and paths, and rev-vdW-DF2 gave the structures and the adsorbates' harmonic vibrations. r²SCAN+rVV10, optB88-vdW and RPBE are single points on those. optB88-vdW is close kin to rev-vdW-DF2, so their agreement shows little. RPBE has no dispersion, and can leave a molecule unbound on those structures, which acts as a false barrier to its landing, so its kinetics means little for bulky precursors.", "network": "The steps were listed by rule: the loss of each ligand, the scissions of small fragments, chosen transfers of H and of ligands, and the ways to volatile products. A step outside that list may be faster. A metal complex or silane that any of our cycles doses is taken only in the pose in which it lands, even where a step makes it on the face. Some have a form that is lower by 0.2 to about 2 eV, so such a step can be far too slow. A larger ligand breaks down only by the one or two routes that a rough search with the learned potential PET-MAD found easiest, and takes H in one order. That choice matters: for one Ru precursor, adding other cycles' carbon fragments cut the growth 7 to 600 times, and the precursor's own deposition thousands of times.", "rates": "Harmonic transition-state theory, on the adsorbates' own modes less a saddle's lowest, with those under 50 cm⁻¹ raised to that, and ideal gases with their full entropy. There's no tunnelling, and equivalent paths count once. Diffusion and a molecule's landing in its adsorbed state are assumed to have no barrier. An atom joins or leaves a solid, with no barrier, as a bare adatom. On a flat face a lone one usually lies well above the solid, so the last ligand may leave more easily at a real step or island. A metal atom can also do so with one of the face's O, as at a kink, and in a further run with one halogen. Either can give etching, which may or may not be real. Where DFT's layers of a compound film's own elements, or of Al or Zn, gather into islands, atoms also pass straight between those and the solids, which can speed etching as well as growth, though a step's values are a lone adatom's. Other atoms first have to leave theirs.", "simulation": "Our own mean-field rate equations, with 15 sites a nm² and nothing fitted to measurements, ran from the clean face for up to 100 cycles. Residues can go on building up for thousands, so even a growth that isn't marked as still changing may later fall, or stop. By-products never return, one with a metal, Si or B but no C or H leaves no faster than its vapour pressure in that functional allows (where it isn't also a reactant, and the calculated solids and 100 Pa of O2 can make it up; RPBE's is often many powers of ten above the others', and can give false etching), and the face keeps its structure. In a cycle, residues stay on top and block the face, and a solid that their chemical potentials favour is only noted. The precursor was also run by itself, on the steps that all its cycles on this face share, and once more with its metal's carbides, nitrides, oxides and phosphides free to grow and one atomic layer of the film within reach. Any carbon of its own can also become graphite, with no barrier, in a third such run, and in no other. In those three its own O, and its N except on a nitride, are crowded as its other fragments are. No other solid has a surface of its own, so the model can miss the growth of an oxide that ends a real window. The cycles ended sooner only where they repeated exactly, or were very slow to integrate. Any others are marked as still changing if their deposit varied by over 5% plus 0.005 atoms a nm² in the last 30, unless they swing. A swing's mean can depend on the time steps. Bare foreign adatoms that are under 1e-20 a site name no solid, unless the face also holds islands of them, or bare carbon chains.", "crowding": "A fragment's binding weakens as in DFT's layers of it, or of one with the same two or more atoms other than H, and steeply beyond the densest, which a small cell can make too sharp for a large ligand. Any other, and NH3, is raised by the layer's spreading pressure times its van der Waals footprint, and if it's volatile by at most its binding. Any attraction in DFT's layers is left out, unless single atoms gather into islands. A gas with a calculated vapour pressure counts as volatile above 1e-4 Pa, a sharp switch that can itself start or stop the growth. Only this cycle's own layers lend their curves, so another cycle on this face may crowd the same fragment differently. A molecule that may lie on top of the layer takes almost no room, so one that evaporates slowly can pile up past a layer. A metal complex's saddle is raised as its reactants are, and any other by the mean of its two sides. There are no hydrogen bonds between unlike species, so NH3 and H2O are hindered too much. In 5678 of our rev-vdW-DF2 calculations of a fragment or a saddle in a layer of another, made after this rule was chosen, the mean rise was 0.52 eV, and 0.80 eV by this rule, whose mean error was 0.50 eV (77% of the rises' mean size). 40% of those layers were of O, CO, Cl or F, and 75% on pure metals. A full layer can jam, since a step's products need their whole size in it, which can give a false lack of growth. Growth can be very sensitive to those sizes: making one residue 7% smaller cut one cycle's a hundredfold, and giving fragments that differ only in H their own sizes, in place of one, moved some onsets by over 200 K, in several functionals alike. The model also assumes that H crowds only H, that bare metal atoms crowd only each other, that a co-reactant's own O, N, halogen, Si, B, Al or Zn species crowd only each other (but for O beside a halide or oxide precursor), and that all the rest crowd each other. In DFT's layers those groups do crowd each other. The assumption stands in for a real layer's defects and for reactions on top of it, so the groups' amounts can add up to more than a real face holds. One further run has a single group. Where a layer was calculated in two cells, and its lone fragment binds more strongly in the wider one than in the narrower, that gain is left out, as is any smaller repulsion."}, "checks_against_measurements": ["This model missed our pass mark against published processes (70% of each outcome right, and temperatures within 50 K, better than guessing their median and 75% in order). So did an earlier version, whose cases guided its changes. It ran at its own doses, on flat faces, and is fitted to no case, but wasn't built blind to any. Growth counted, self-limited or not, at any temperature that the paper tried, unless one foreign solid stayed favoured. The figures are rev-vdW-DF2's. Its new cases are too few for a pass. Of 6 processes that grew the metal, it grew it in 3, but all of those are just old cases with one more dose. In 6 that grew an oxide or a nitride, it grew no metal, but nothing else either. For 7 precursors, its temperatures of decomposition were a mean 219 K from the published ones (42% of the absolute temperature; +162 K with its sign), or 120 K (23%; +40 K) if their carbon can become graphite, against 85 K for guessing their median. Many of the published ones are only upper bounds, and one is disputed. On the old cases, which are no test of the changes, it grew the metal in 19 of the 24 that did (RPBE in 4, and rev-vdW-DF2 in 2 if every adsorbate crowds every other), and wrongly in 3 of the 11 that didn't. It was off by 78 K (16%; +58 K) in 18 lowest reported temperatures of growth, against 47 K for guessing, and by 267 K (50%; +255 K) in 8 of decomposition, or 126 K (24%; +37 K) with graphite, against 86 K. Temperatures outside 50 to 650 °C count as those ends, and without graphite 9 of the 15 precursors didn't decompose below 650 °C. Most of the processes that grew the metal burn the ligands of Ru, Rh or Ir, and none confirms the model's growth from a chloride, or of a silicide or an aluminide.", "Against the tabulated enthalpies of 26 whole reactions of 12 precursors (halides, carbonyls and RuO₄), for each molecule of precursor, the mean absolute error was 1.57 eV (47% of the mean size) in rev-vdW-DF2, 1.59 (47%) in r²SCAN+rVV10, 1.94 (57%) in optB88-vdW and 1.76 (52%) in RPBE. Every one was too far uphill in every method, so the methods' spread doesn't show this error. VASP repeated three of them in all but RPBE, and was a further 0.05 to 0.36 eV uphill (2% to 13% of the error). In rev-vdW-DF2, 93 differences between them of over 0.3 eV (5.1 on average) were 15% off, and 95% had the right sign. So rev-vdW-DF2 missed our pass mark (0.5 eV and 15%). For 3 that burn two precursors' ligands, the mean absolute error was 5.53 eV (8.9% of the mean size) in rev-vdW-DF2, 4.46 (7.1%) in r²SCAN+rVV10, 5.67 (9.1%) in optB88-vdW and 4.88 (7.8%) in RPBE. So rev-vdW-DF2 missed our pass mark (the same).", "Against 15 barriers of small molecules on Ru, Rh, Ir and NiAl, derived from measurements (three are those of functionals that match molecular beams, one of them RPBE), the mean absolute error was 0.41 eV (46% of the mean size) in rev-vdW-DF2, 0.50 (55%) in r²SCAN+rVV10, 0.35 (39%) in optB88-vdW and 0.16 (18%) in RPBE. On average rev-vdW-DF2 put the 7 from the gas 0.56 eV (77%) too low, the 5 splittings on the surface 0.29 eV (31%) too low and the 3 recombinations 0.28 eV (22%) too high. In rev-vdW-DF2, 29 differences between them of over 0.2 eV (0.87 on average) were 58% off, and 86% had the right sign. So rev-vdW-DF2 missed our pass mark (0.2 eV and 25%, with differences under 50% off and 85% right in sign). RPBE met it. Trends between faces are barely tested. No measured case had a halogen, a precursor or a large ligand, or was on Mo or a silicide.", "Against 9 binding energies of H, O and small molecules on Ru, Rh and Ir, derived from measurements, the mean absolute error was 0.33 eV (29% of the mean size) in rev-vdW-DF2, 0.49 (43%) in r²SCAN+rVV10, 0.33 (29%) in optB88-vdW and 0.29 (25%) in RPBE. In rev-vdW-DF2, all of them were too strong. RPBE's error is mostly that of NH₃ and two alkanes, which it binds too weakly or not at all. In rev-vdW-DF2, 7 differences between them of over 0.2 eV (0.61 on average) were 25% off, and 100% had the right sign. So rev-vdW-DF2 missed our pass mark (0.2 eV and 25%, with differences under 50% off and 85% right in sign). Trends between faces are barely tested. No measured case had a halogen, a precursor or a large ligand, or was on Mo or a compound."], "this_network": {"fragments": 82, "steps": {"with a saddle": 134, "with no saddle on their lowest proposed path": 4, "with an estimated top": 3}, "layers": 13}, "how_steps_are_given": "Each functional's list is the reaction energy and the barrier (electronic, in eV), and log10 of the rate constant per second at 200, 300 and 400 °C. All are for the bare face, and count from reactants that lie apart, so crowding changes them. A rate is the constant times each reactant's coverage, and a landing's is for one site at its dose's pressure. The bonds and the prefactor are rev-vdW-DF2's, and the prefactor goes with the electronic barrier at 300 °C. The lists of fastest steps rank only scissions, chosen transfers and desorption, and not additions or most other reverse steps, which may be faster.", "cycle": {"simulation": "rev-vdW-DF2's at 325 °C", "outcome": "self-limited growth", "its last cycle's balance for each Ir atom, to two figures, without traces but with side reactions, which an endless supply of gas can make huge": "Ir(C2H4)2Cp(g) + 2.5 O2(g) → Ir(s) + 0.68 CpH(g) + 1.7 C2H4(g) + 1.9 CO2(g) + 0.37 CO(g) + 0.39 H2(g) + 0.72 H2O(g)", "route": "One closed route along that cycle's net flows, for one unit of Ir. Others run beside it, so its net reaction needn't be the balance.", "net": {"reaction": "Ir(C2H4)2Cp(g) + 11/8 O2(g) → Ir(s) + 3/4 CpH(g) + 2 C2H4(g) + 5/4 CO2(g) + 1/4 H2O(g)", "agreement": "The functionals agree on the sign at 300 °C, where they differ by up to 0.36 eV, or 5% of its mean size.", "by_other_methods": {"about": "Enthalpy at 298 K, partly from measurement. The gases and the solid's free atoms are in each method, in Gaussians, with rev-vdW-DF2's vibrations. The atoms condense by their elements' measured enthalpies of sublimation (CRC Handbook, 2000), and a compound forms from its elements in rev-vdW-DF2. It has no spin–orbit coupling, whose lowering of a heavy atom would put deposition further downhill. No rate or simulation uses it. Against the tabulated enthalpies of 12 reductions of gaseous halides and oxides by H₂, the mean absolute error was 0.46 eV (20% of the mean size) in ωB97M-V, 0.55 (23%) in ωB97M(2) and 0.35 (15%) in CCSD(T). So ωB97M-V missed our pass mark (0.5 eV and 15%). On the 26 reactions by which the slabs' methods were checked, the mean absolute error was 0.72 eV (21% of the mean size) in ωB97M-V, 0.85 (25%) in ωB97M(2) and 0.32 (9.4%) in CCSD(T). On the 3 that burn ligands, the mean absolute error was 1.68 eV (2.7% of the mean size) in ωB97M-V, 1.68 (2.7%) in ωB97M(2) and 0.32 (2.1%) in CCSD(T) (on the 1 that gave a value). No scored case had Rh or Ir.", "enthalpy_at_25_°C_eV": {"CCSD(T)": -5.76, "ωB97M-V": -5.86, "ωB97M(2)": -5.08}}}, "doses": [{"dose": "Ir(C2H4)2Cp", "sum": "Ir(C2H4)2Cp(g) + 1/8 IrO2* → 9/8 Ir(s) + 3/4 CpH(g) + 1/4 CCHCHC(C)O* + 2 C2H4(g)", "steps": [{"step": "Ir(C2H4)2Cp(g) → Ir(C2H4)2(Cp)*", "rev-vdW-DF2": [-4.92, 0.0, 3.7, 3.6, 3.6], "r²SCAN+rVV10": [-5.62, 0.0, 3.7, 3.6, 3.6], "optB88-vdW": [-4.73, 0.0, 3.7, 3.6, 3.6], "RPBE": [-2.34, 0.0, 3.7, 3.6, 3.6]}, {"step": "Ir(C2H4)2(Cp)* → Ir(C2H4)2* + (Cp)*", "rev-vdW-DF2": [-0.82, 0.01, 12.4, 12.4, 12.4], "r²SCAN+rVV10": [-0.85, 0.01, 12.5, 12.5, 12.5], "optB88-vdW": [-0.8, 0.03, 12.2, 12.2, 12.3], "RPBE": [-1.01, 0.02, 12.4, 12.4, 12.4], "bonds_at_the_saddle": "Ir–C 2.44 Å", "log10_prefactor": 12.5}, {"step": "Ir(C2H4)2* → Ir(C2H4)* + C2H4*", "rev-vdW-DF2": [-0.76, 0.13, 11.2, 11.5, 11.7], "r²SCAN+rVV10": [-0.77, 0.11, 11.4, 11.7, 11.8], "optB88-vdW": [-0.78, 0.15, 11.0, 11.3, 11.5], "RPBE": [-0.96, 0.13, 11.2, 11.5, 11.7], "bonds_at_the_saddle": "Ir–C 2.31 Å", "log10_prefactor": 12.6}, {"step": "(Cp)* → cyclo[CCHCHCHCH]* + H*", "times": "1/4", "rev-vdW-DF2": [0.11, 1.16, 2.7, 4.6, 6.0], "r²SCAN+rVV10": [-0.1, 1.06, 3.8, 5.5, 6.7], "optB88-vdW": [0.25, 1.3, 1.2, 3.4, 4.9], "RPBE": [0.51, 1.56, -1.6, 1.1, 3.0], "bonds_at_the_saddle": "C–H 1.48 Å", "log10_prefactor": 14.8}, {"step": "cyclo[CCHCHCHCH]* → CHCHCHCHC*", "times": "1/4", "rev-vdW-DF2": [-0.24, 1.07, 1.9, 3.9, 5.2], "r²SCAN+rVV10": [-0.19, 1.06, 2.0, 4.0, 5.3], "optB88-vdW": [-0.29, 1.13, 1.3, 3.3, 4.8], "RPBE": [-0.46, 1.06, 2.0, 4.0, 5.3], "bonds_at_the_saddle": "C–C 2.01 Å", "log10_prefactor": 13.3}, {"step": "CHCHCHCHC* → CCHCHCHC* + H*", "times": "1/4", "rev-vdW-DF2": [-0.28, 0.38, 10.7, 11.3, 11.7], "r²SCAN+rVV10": [-0.33, 0.32, 11.4, 11.9, 12.2], "optB88-vdW": [-0.19, 0.41, 10.4, 11.0, 11.4], "RPBE": [-0.08, 0.38, 10.7, 11.3, 11.7], "bonds_at_the_saddle": "C–H 1.38 Å", "log10_prefactor": 14.6}, {"step": "CCHCHCHC* → CCHCHCC* + H*", "times": "1/4", "rev-vdW-DF2": [-0.01, 0.83, 5.9, 7.2, 8.1], "r²SCAN+rVV10": [-0.2, 0.75, 6.8, 7.9, 8.8], "optB88-vdW": [0.1, 0.96, 4.5, 6.0, 7.1], "RPBE": [-0.12, 0.91, 5.0, 6.5, 7.5], "bonds_at_the_saddle": "C–H 1.61 Å", "log10_prefactor": 14.5}, {"step": "(Cp)* + H* → CpH*", "times": "3/4", "rev-vdW-DF2": [0.3, 1.01, 2.0, 3.9, 5.3], "r²SCAN+rVV10": [0.38, 1.07, 1.4, 3.4, 4.8], "optB88-vdW": [0.21, 1.03, 1.8, 3.7, 5.1], "RPBE": [0.13, 1.02, 1.8, 3.8, 5.1], "bonds_at_the_saddle": "C–H 1.46 Å", "log10_prefactor": 12.8}, {"step": "CpH* → CpH(g)", "times": "3/4", "rev-vdW-DF2": [3.32, 3.32, -16.3, -10.3, -6.2], "r²SCAN+rVV10": [3.75, 3.75, -21.0, -14.2, -9.4], "optB88-vdW": [3.2, 3.2, -15.1, -9.3, -5.3], "RPBE": [2.1, 2.1, -3.4, 0.4, 3.0], "log10_prefactor": 18.9}, {"step": "Ir(C2H4)* → Ir* + C2H4*", "rev-vdW-DF2": [0.06, 0.67, 5.2, 6.5, 7.3], "r²SCAN+rVV10": [0.06, 0.67, 5.3, 6.5, 7.3], "optB88-vdW": [0.07, 0.67, 5.2, 6.5, 7.3], "RPBE": [0.22, 0.84, 3.5, 5.0, 6.1], "bonds_at_the_saddle": "Ir–C 3.08 Å", "log10_prefactor": 12.4}, {"step": "IrO2* → IrO* + O*", "times": "1/8", "rev-vdW-DF2": [-0.89, 0.36, 9.4, 10.1, 10.6], "r²SCAN+rVV10": [-0.86, 0.49, 8.0, 9.0, 9.6], "optB88-vdW": [-0.9, 0.35, 9.5, 10.2, 10.6], "RPBE": [-1.19, 0.12, 12.0, 12.2, 12.4], "bonds_at_the_saddle": "Ir–O 2.44 Å", "log10_prefactor": 13.3}, {"step": "C2H4* → C2H4(g)", "times": "2", "rev-vdW-DF2": [2.01, 2.01, -4.3, -0.7, 1.8], "r²SCAN+rVV10": [2.26, 2.26, -7.0, -2.9, -0.1], "optB88-vdW": [1.94, 1.94, -3.6, -0.1, 2.3], "RPBE": [1.32, 1.32, 3.0, 5.3, 7.0], "log10_prefactor": 17.0}, {"step": "IrO* → Ir(s) + O*, as at a kink, with no saddle by assumption", "times": "1/8"}, {"step": "CCHCHCC* + O* → CCHCHC(C)O*", "times": "1/4", "rev-vdW-DF2": [0.21, 1.74, -5.2, -2.0, 0.3], "r²SCAN+rVV10": [0.25, 1.94, -7.4, -3.8, -1.2], "optB88-vdW": [0.24, 1.64, -4.1, -1.1, 1.1], "RPBE": [0.44, 1.82, -6.1, -2.7, -0.3], "bonds_at_the_saddle": "C–O 1.96 Å", "log10_prefactor": 13.3}, {"step": "Ir* → Ir(s)"}]}, {"dose": "O2", "sum": "1/8 Ir(s) + 1/4 CCHCHC(C)O* + 11/8 O2(g) → 1/8 IrO2* + 5/4 CO2(g) + 1/4 H2O(g)", "steps": [{"step": "CCHCHC(C)O* → CCHCHCO* + C*", "times": "1/4", "rev-vdW-DF2": [-0.11, 1.57, -2.6, 0.3, 2.4], "r²SCAN+rVV10": [-0.11, 1.76, -4.6, -1.3, 1.0], "optB88-vdW": [-0.29, 1.38, -0.6, 2.0, 3.8], "RPBE": [-0.63, 0.95, 4.0, 5.8, 7.0], "bonds_at_the_saddle": "C–C 1.90 Å", "log10_prefactor": 14.1}, {"step": "CCHCHCO* → CHCHC* + CO*", "times": "1/4", "rev-vdW-DF2": [-1.26, 0.28, 10.9, 11.4, 11.7], "r²SCAN+rVV10": [-1.48, 0.17, 12.1, 12.3, 12.5], "optB88-vdW": [-1.18, 0.41, 9.5, 10.2, 10.7], "RPBE": [-1.23, 0.43, 9.3, 10.0, 10.6], "bonds_at_the_saddle": "C–C 1.68 Å", "log10_prefactor": 13.8}, {"step": "CHCHC* → CHC* + CH*", "times": "1/4", "rev-vdW-DF2": [-0.16, 1.4, -1.1, 1.4, 3.2], "r²SCAN+rVV10": [-0.22, 1.37, -0.8, 1.6, 3.4], "optB88-vdW": [-0.1, 1.43, -1.5, 1.1, 2.9], "RPBE": [-0.15, 1.45, -1.6, 1.0, 2.8], "bonds_at_the_saddle": "C–C 2.07 Å", "log10_prefactor": 13.7}, {"step": "O2(g) → O2*", "times": "11/8", "rev-vdW-DF2": [-2.56, 0.0, 5.2, 5.1, 5.1], "r²SCAN+rVV10": [-2.52, 0.0, 5.2, 5.1, 5.1], "optB88-vdW": [-2.58, 0.0, 5.2, 5.1, 5.1], "RPBE": [-1.97, 0.0, 5.2, 5.1, 5.1]}, {"step": "CHC* → C2* + H*", "times": "1/4", "rev-vdW-DF2": [0.2, 1.07, 3.0, 4.9, 6.1], "r²SCAN+rVV10": [0.09, 1.04, 3.3, 5.1, 6.3], "optB88-vdW": [0.26, 1.13, 2.4, 4.3, 5.7], "RPBE": [0.26, 1.14, 2.4, 4.3, 5.6], "bonds_at_the_saddle": "C–H 1.53 Å", "log10_prefactor": 14.3}, {"step": "O2* → 2 O*", "times": "11/8", "rev-vdW-DF2": [-2.69, 0.01, 13.0, 13.0, 13.0], "r²SCAN+rVV10": [-2.9, 0.04, 12.7, 12.8, 12.8], "optB88-vdW": [-2.71, 0.0, 13.0, 13.1, 13.1], "RPBE": [-2.59, 0.0, 13.0, 13.1, 13.1], "bonds_at_the_saddle": "O–O 1.54 Å", "log10_prefactor": 13.1}, {"step": "C2* + O* → CCO*", "times": "1/4", "rev-vdW-DF2": [0.37, 2.06, -8.7, -4.8, -2.2], "r²SCAN+rVV10": [0.51, 2.23, -10.6, -6.4, -3.5], "optB88-vdW": [0.33, 2.04, -8.5, -4.7, -2.0], "RPBE": [0.2, 2.02, -8.3, -4.5, -1.9], "bonds_at_the_saddle": "C–O 2.04 Å", "log10_prefactor": 13.2}, {"step": "CCO* → CO* + C*", "times": "1/4", "rev-vdW-DF2": [-1.06, 0.35, 9.6, 10.2, 10.7], "r²SCAN+rVV10": [-1.23, 0.32, 9.9, 10.5, 10.9], "optB88-vdW": [-1.14, 0.31, 10.0, 10.6, 11.0], "RPBE": [-1.28, 0.14, 11.8, 12.0, 12.2], "bonds_at_the_saddle": "C–C 1.76 Å", "log10_prefactor": 13.3}, {"step": "CH* + O* → HCO*", "times": "1/4", "rev-vdW-DF2": [0.4, 1.43, -2.5, 0.2, 2.0], "r²SCAN+rVV10": [0.48, 1.43, -2.5, 0.1, 2.0], "optB88-vdW": [0.35, 1.46, -2.9, -0.2, 1.8], "RPBE": [0.29, 1.66, -5.0, -1.9, 0.3], "bonds_at_the_saddle": "C–O 1.83 Å", "log10_prefactor": 12.7}, {"step": "HCO* → CO* + H*", "times": "1/4", "rev-vdW-DF2": [-1.12, 0.52, 8.8, 9.7, 10.4], "r²SCAN+rVV10": [-1.26, 0.57, 8.3, 9.3, 10.0], "optB88-vdW": [-1.09, 0.52, 8.8, 9.7, 10.4], "RPBE": [-1.25, 0.43, 9.7, 10.5, 11.0], "bonds_at_the_saddle": "C–H 1.15 Å", "log10_prefactor": 14.3}, {"step": "C* + O* → CO*", "times": "1/2", "rev-vdW-DF2": [-0.77, 1.3, -0.9, 1.5, 3.2], "r²SCAN+rVV10": [-0.7, 1.4, -1.9, 0.7, 2.5], "optB88-vdW": [-0.83, 1.34, -1.3, 1.1, 2.9], "RPBE": [-1.08, 1.45, -2.5, 0.2, 2.1], "bonds_at_the_saddle": "C–O 1.97 Å", "log10_prefactor": 13.0}, {"step": "CO* + O* → CO2*", "times": "5/4", "rev-vdW-DF2": [1.27, 1.66, -5.4, -2.3, -0.1], "r²SCAN+rVV10": [1.4, 1.81, -7.0, -3.6, -1.3], "optB88-vdW": [1.28, 1.67, -5.5, -2.4, -0.2], "RPBE": [1.3, 1.84, -7.3, -3.9, -1.5], "bonds_at_the_saddle": "C–O 1.68 Å", "log10_prefactor": 12.3}, {"step": "CO2* → CO2(g)", "times": "5/4", "rev-vdW-DF2": [0.62, 0.62, 9.2, 10.3, 11.0], "r²SCAN+rVV10": [0.79, 0.79, 7.4, 8.8, 9.7], "optB88-vdW": [0.61, 0.61, 9.3, 10.3, 11.1], "RPBE": [0.07, 0.07, 13.0, 13.1, 13.1], "log10_prefactor": 15.7}, {"step": "H* + O* → OH*", "times": "1/2", "rev-vdW-DF2": [0.29, 1.23, 0.3, 2.6, 4.1], "r²SCAN+rVV10": [0.32, 1.3, -0.4, 2.0, 3.6], "optB88-vdW": [0.26, 1.27, 0.0, 2.3, 3.9], "RPBE": [0.27, 1.34, -0.8, 1.7, 3.4], "bonds_at_the_saddle": "O–H 1.39 Å", "log10_prefactor": 13.4}, {"step": "2 OH* → H2O* + O*", "times": "1/4", "rev-vdW-DF2": [0.44, 0.77, 5.8, 7.1, 7.9], "r²SCAN+rVV10": [0.52, 0.92, 4.2, 5.7, 6.8], "optB88-vdW": [0.45, 0.79, 5.6, 6.9, 7.8], "RPBE": [0.38, 0.66, 7.0, 8.0, 8.7], "bonds_at_the_saddle": "O–H 1.16 Å, H–O 1.27 Å", "log10_prefactor": 13.8}, {"step": "H2O* → H2O(g)", "times": "1/4", "rev-vdW-DF2": [0.72, 0.72, 7.8, 9.0, 9.7], "r²SCAN+rVV10": [0.9, 0.9, 5.9, 7.4, 8.4], "optB88-vdW": [0.71, 0.71, 8.0, 9.1, 9.8], "RPBE": [0.29, 0.29, 12.4, 12.8, 13.0], "log10_prefactor": 15.3}, {"step": "Ir(s) + O* → IrO*, as at a kink, with no saddle by assumption", "times": "1/8"}, {"step": "IrO* + O* → IrO2*", "times": "1/8", "rev-vdW-DF2": [0.89, 1.26, -0.7, 1.7, 3.3], "r²SCAN+rVV10": [0.86, 1.35, -1.7, 0.8, 2.6], "optB88-vdW": [0.9, 1.25, -0.6, 1.7, 3.3], "RPBE": [1.19, 1.31, -1.2, 1.2, 2.9], "bonds_at_the_saddle": "Ir–O 2.44 Å", "log10_prefactor": 12.7}]}]}, "competing_reactions": {"fastest_steps_of_each_reactant_and_ligand": {"Ir(C2H4)2(Cp)*": [{"step": "Ir(C2H4)2(Cp)* → Ir(C2H4)2* + (Cp)*", "values": "as above"}, {"step": "Ir(C2H4)2(Cp)* → Ir(C2H4)(Cp)* + C2H4*", "note": "Its top isn't a converged saddle, but is held where a learned potential's was. In DFT further bonds parted beyond its top.", "rev-vdW-DF2": [-0.57, 0.29, 9.5, 10.1, 10.5], "r²SCAN+rVV10": [-0.55, 0.26, 9.8, 10.3, 10.7], "optB88-vdW": [-0.59, 0.33, 9.1, 9.7, 10.2], "RPBE": [-0.68, 0.31, 9.3, 9.9, 10.3], "log10_prefactor": 12.6}, {"step": "Ir(C2H4)2(Cp)* → Ir(cyclo[CCHCHCHCH])(C2H4)2* + H*", "rev-vdW-DF2": [-0.74, 1.1, 0.7, 2.6, 3.9], "r²SCAN+rVV10": [-0.85, 1.07, 1.0, 2.9, 4.2], "optB88-vdW": [-0.63, 1.23, -0.7, 1.4, 3.0], "RPBE": [-0.68, 1.41, -2.7, -0.2, 1.6], "bonds_at_the_saddle": "C–H 1.42 Å", "log10_prefactor": 12.2}, {"step": "Ir(C2H4)2(Cp)* → Ir(C2H4)2Cp(g)", "rev-vdW-DF2": [4.92, 4.92, -34.6, -25.3, -18.8], "r²SCAN+rVV10": [5.62, 5.62, -42.2, -31.5, -24.1], "optB88-vdW": [4.73, 4.73, -32.7, -23.7, -17.5], "RPBE": [2.34, 2.34, -7.2, -2.7, 0.4], "log10_prefactor": 17.9}], "O2*": [{"step": "O2* → 2 O*", "values": "as above"}, {"step": "O2* → O2(g)", "rev-vdW-DF2": [2.56, 2.56, -10.3, -5.6, -2.4], "r²SCAN+rVV10": [2.52, 2.52, -9.8, -5.3, -2.1], "optB88-vdW": [2.58, 2.58, -10.4, -5.7, -2.5], "RPBE": [1.97, 1.97, -4.0, -0.4, 2.0], "log10_prefactor": 16.9}], "C2H4*": [{"step": "C2H4* → CH2CH* + H*", "rev-vdW-DF2": [-0.37, 0.27, 10.9, 11.2, 11.5], "r²SCAN+rVV10": [-0.5, 0.19, 11.7, 11.9, 12.0], "optB88-vdW": [-0.31, 0.34, 10.1, 10.6, 10.9], "RPBE": [-0.34, 0.3, 10.6, 11.0, 11.2], "bonds_at_the_saddle": "C–H 1.53 Å", "log10_prefactor": 13.6}, {"step": "C2H4* → 2 CH2*", "rev-vdW-DF2": [-0.19, 1.06, 2.4, 4.3, 5.7], "r²SCAN+rVV10": [-0.26, 1.05, 2.5, 4.4, 5.7], "optB88-vdW": [-0.18, 1.08, 2.1, 4.1, 5.5], "RPBE": [-0.22, 1.05, 2.5, 4.4, 5.7], "bonds_at_the_saddle": "C–C 2.05 Å", "log10_prefactor": 13.6}, {"step": "C2H4* → C2H4(g)", "values": "as above"}], "(Cp)*": [{"step": "(Cp)* → cyclo[CCHCHCHCH]* + H*", "values": "as above"}, {"step": "(Cp)* + O* → cyclo[CCHCHCHCH]* + OH*", "rev-vdW-DF2": [0.4, 1.74, -3.6, -0.6, 1.5], "r²SCAN+rVV10": [0.22, 1.81, -4.3, -1.2, 1.0], "optB88-vdW": [0.52, 1.84, -4.6, -1.5, 0.8], "RPBE": [0.79, 2.19, -8.3, -4.6, -1.9], "bonds_at_the_saddle": "C–H 1.46 Å, H–O 1.30 Å", "log10_prefactor": 14.7}]}, "the_precursor_alone": {"about": "One dose and purge of the precursor on the clean face at 400 °C, in rev-vdW-DF2's simulation.", "gases_given_off_less_taken_up_per_nm2": {"H2(g)": 5.5, "C2H4(g)": 4.1, "Ir(C2H4)2Cp(g)": -3.4, "CpH(g)": 1.3, "C2H2(g)": 0.0053}, "left_on_each_nm2": {"CHCHC*": 3.8, "CCHCHC*": 0.88, "C2*": 0.64}, "one_of_its_routes": "Ir(C2H4)2Cp(g) → Ir(s) + 5/6 CpH(g) + 1/6 CCHCHC* + 11/6 C2H4(g) + 1/6 CHCHC*", "steps": [{"step": "Ir(C2H4)2Cp(g) → Ir(C2H4)2(Cp)*", "values": "as above"}, {"step": "Ir(C2H4)2(Cp)* → Ir(C2H4)2* + (Cp)*", "values": "as above"}, {"step": "Ir(C2H4)2* → Ir(C2H4)* + C2H4*", "values": "as above"}, {"step": "(Cp)* → cyclo[CCHCHCHCH]* + H*", "times": "1/6", "values": "as above"}, {"step": "cyclo[CCHCHCHCH]* → CHCHCHCHC*", "times": "1/6", "values": "as above"}, {"step": "CHCHCHCHC* → CCHCHCHC* + H*", "times": "1/6", "values": "as above"}, {"step": "CCHCHCHC* → CCHCHCC* + H*", "times": "1/6", "values": "as above"}, {"step": "CCHCHCC* → CCHCHC* + C*", "times": "1/6", "rev-vdW-DF2": [-0.04, 1.28, 0.4, 2.7, 4.4], "r²SCAN+rVV10": [-0.12, 1.35, -0.3, 2.1, 3.8], "optB88-vdW": [-0.05, 1.14, 1.9, 4.0, 5.4], "RPBE": [-0.05, 1.12, 2.1, 4.1, 5.5], "bonds_at_the_saddle": "C–C 2.39 Å", "log10_prefactor": 14.0}, {"step": "Ir(C2H4)* → Ir* + C2H4*", "values": "as above"}, {"step": "C2H4* → CH2CH* + H*", "times": "1/6", "values": "as above"}, {"step": "C2H4* → C2H4(g)", "times": "11/6", "values": "as above"}, {"step": "CH2CH* → CH2C* + H*", "times": "1/6", "rev-vdW-DF2": [-0.17, 0.55, 8.1, 9.0, 9.5], "r²SCAN+rVV10": [-0.26, 0.52, 8.4, 9.2, 9.8], "optB88-vdW": [-0.08, 0.65, 7.1, 8.1, 8.8], "RPBE": [-0.07, 0.7, 6.5, 7.6, 8.4], "bonds_at_the_saddle": "C–H 1.36 Å", "log10_prefactor": 13.8}, {"step": "CH2C* → CHC* + H*", "times": "1/6", "rev-vdW-DF2": [-0.62, 0.27, 11.4, 11.6, 11.8], "r²SCAN+rVV10": [-0.75, 0.2, 12.0, 12.2, 12.3], "optB88-vdW": [-0.48, 0.4, 9.9, 10.4, 10.8], "RPBE": [-0.38, 0.5, 8.9, 9.6, 10.1], "bonds_at_the_saddle": "C–H 1.44 Å", "log10_prefactor": 14.0}, {"step": "(Cp)* + H* → CpH*", "times": "5/6", "values": "as above"}, {"step": "CpH* → CpH(g)", "times": "5/6", "values": "as above"}, {"step": "C* + H* → CH*", "times": "1/6", "rev-vdW-DF2": [-0.05, 0.89, 3.9, 5.6, 6.7], "r²SCAN+rVV10": [0.08, 0.97, 3.1, 4.9, 6.1], "optB88-vdW": [-0.09, 0.9, 3.8, 5.5, 6.7], "RPBE": [-0.12, 0.87, 4.1, 5.7, 6.9], "bonds_at_the_saddle": "C–H 1.51 Å", "log10_prefactor": 13.4}, {"step": "CHC* + CH* → CHCHC*", "times": "1/6", "rev-vdW-DF2": [0.16, 1.56, -3.7, -0.8, 1.3], "r²SCAN+rVV10": [0.22, 1.6, -4.1, -1.1, 1.0], "optB88-vdW": [0.1, 1.53, -3.4, -0.5, 1.5], "RPBE": [0.15, 1.6, -4.1, -1.1, 1.0], "bonds_at_the_saddle": "C–C 2.07 Å", "log10_prefactor": 12.9}, {"step": "Ir* → Ir(s)", "values": "as above"}]}, "by_thermodynamics": {"about": "Each reactant's most favourable overall reaction by itself or with the film, whatever its rate, among the calculated solids and this network's gases, by rev-vdW-DF2's free energy at 300 °C.", "Ir(C2H4)2Cp": {"reaction": "Ir(C2H4)2Cp(g) → Ir(s) + 23/4 C(s) + 13/4 CH4(g)", "agreement": "The functionals agree on the sign at 300 °C, where they differ by up to 0.94 eV, or 14% of its mean size."}, "O2": {"reaction": "Ir(s) + O2(g) → IrO2(s)", "agreement": "The functionals agree on the sign at 300 °C, where they differ by up to 1.26 eV, or 86% of its mean size."}}, "decomposition_in_the_gas": {"method": "Single points in Gaussian bases in our DFT code, on PBE0-D3(BJ) structures, for the single steps that a search with the learned potential OrbMol-v2 found likeliest. Saddles have transition-state theory's rates, and bonds that break without one a ceiling, from rejoining at every collision. The rates are for 10 Pa of the vapour in 100 Pa of N2, and are forward ones alone, so less is lost where the products rejoin. Surfaces, chains and routes of several steps aren't counted, and can be far faster. Against 5 measured rates of silanes' and aluminium alkyls' eliminations at high pressure, the rates were off by a mean factor of 18.1 in ωB97M-V, 19.8 in PBE0-D3(BJ) and 86.0 in r²SCAN-D4. As free-energy barriers, in ωB97M-V, 8 differences between them of over 0.2 eV (0.68 on average) were 29% off, and 100% had the right sign. So ωB97M-V missed our pass mark (tenfold, with differences under 50% off and 85% right in sign). No transition metal's rate was checked, nor the slowing at low pressure. These rates aren't in the simulation.", "Ir(C2H4)2Cp": {"fastest_at_400_°C": "Ir(C2H4)2Cp → Ir(C2H4)Cp + C2H4", "log10 of a ceiling on the calculated channels' forward rate per second at 200, 300 and 400 °C": {"ωB97M-V": [-3.6, 0.2, 2.9], "PBE0-D3(BJ)": [-4.6, -0.6, 2.2], "r²SCAN-D4": [-4.5, -0.5, 2.4], "ωB97M(2)": [-5.3, -1.1, 1.8], "CCSD(T)": [-4.0, -0.1, 2.7]}}, "O2": {"fastest_at_400_°C": "O2 → 2 O", "log10 of a ceiling on the calculated channels' forward rate per second at 200, 300 and 400 °C": {"ωB97M-V": [-48.3, -38.7, -32.0], "PBE0-D3(BJ)": [-49.1, -39.4, -32.5], "r²SCAN-D4": [-51.4, -41.2, -34.1], "ωB97M(2)": [-47.9, -38.4, -31.7], "CCSD(T)": [-45.8, -36.6, -30.2]}}}}, "simulated_growth": {"about": "Simulated every 25 °C. Growth is the metal's atoms a nm² in the last cycle, and counts from 0.15. It's unlimited, as in chemical vapour deposition, if it's over 30 or if a dose of the precursor by itself still deposits over a quarter as much after 200 to 1,900 s of it, on the shared steps, which lack any traps or routes that this cycle's add. That deposit may then still be changing, by tenfold or more. What one reactant deposits otherwise is named at about that share, and etching is a net loss of the metal. Such rates assume an endless supply of gas. Self-limited growth needn't be saturated, since the cycle may clear the residues that stop a reactant by itself. A window is where growth is self-limited, the metal's share of the deposit is within 9 at.% of the film's, the precursor doesn't go on depositing with its residues, and no foreign solid is named. One is named only if it's favoured at the end of every dose (in unlimited growth, of the precursor's), among the elements and the incomplete set of compounds, nearly all binary, that were calculated. The face also has to hold over one atom a nm² of each of its foreign elements, even if only in whole ligands, so a solid may be favoured within a window too. Of several, the one that gains most for each of its atoms is named, though another may be more stable. Where the cycles swing, and no solid passes that test in all of them, one that passes it in over half of them is named. All four functionals put every checked deposition from a halide, a carbonyl or RuO4 too far uphill, by about half of its enthalpy's mean size, so a lack of growth, or etching, may be false even where they agree.", "doubt": "In the model all sites are alike, and each fragment and top has the best place that was found, so on this face every site can act as the step's edge, and the terraces have no paths of their own. As the precursor lands, a ligand already lets go of much of its hold on the metal, so its binding includes that, and its first barriers aren't those of the whole molecule. Whether a search finds such a form is partly chance, and can make similar precursors' binding differ by over 2 eV. The precursor's carbon has no sink in the model's main runs, so any that stays shuts the face, and limits the growth by assumption. A lack of deposition by the precursor alone, or a window's upper end, is therefore no sign that it's stable. In the other limit, if its carbon can also become graphite with no barrier, which may be too easy, the precursor alone first goes on depositing at 400 °C in rev-vdW-DF2. Only bare C atoms and chains become graphite, so any other fragments can jam the face, and delay that by over 100 K. IrO2 or IrO3 leaves as fast as its vapour pressure in the model allows at 325 to 650 °C in rev-vdW-DF2; 500 to 650 °C in r²SCAN+rVV10; 325 to 650 °C in optB88-vdW. That rate is an upper bound, and the pressure can be several powers of ten off, so any etching, onset or end of growth there is unsure. Up to 400 °C the film is etched as IrO3 in only some functionals (400 °C in rev-vdW-DF2; 100 to 400 °C in RPBE), so that may be their error. At 100 °C that gas's vapour pressure is about 1e-16 Pa in rev-vdW-DF2, 1e-25 Pa in r²SCAN+rVV10, 1e-17 Pa in optB88-vdW and 1e3 Pa in RPBE. In rev-vdW-DF2 at 125 to 475 °C the cycles leave over 1.5 units of adsorbed oxide on each nm². It's crowded by its footprint, a rough rule on which the growth can depend strongly. Whether rev-vdW-DF2 has a window rests on which adsorbates are assumed to crowd each other.", "rev-vdW-DF2": {"outcomes": {"50 to 100 °C": "no growth of Ir, with solid C favoured", "125 to 250 °C": "no growth of Ir, with solid IrO2 favoured", "275 to 375 °C": "self-limited growth", "400 to 650 °C": "etching"}, "°C": [100, 150, 200, 250, 300, 350, 400], "Ir in a cycle": [0.052, 0, 0, 0, 11, 6.6, -2.8], "Ir from the precursor alone, with no sink for its carbon": [0, 0, 0, 0, 0, 0, 0], "Ir from the precursor alone, if its residues can form solids, and its carbon graphite, with no barrier": [0, 0.0063, 0.024, 0, 0, 0, 7.9], "earlier_cycles_that_did_grow_where_the_last_doesn't,_if_ten_or_more": {"50 °C": 11, "75 °C": 13}, "C left in broken ligands by its first dose": [12, 16, 15, 16, 16, 16, 16], "at_250_°C_where_the_cycles_give_no_growth": {"left_on_each_nm2": {"CCHCHC(C)O*": 3.5, "IrO3*": 3.4, "O*": 1.8, "CHCHC*": 0.2}, "most_limiting_step": "CCHCHC(C)O* → CCHCHCO* + C*, in the dose and purge of O2. Its barrier on the bare face is 1.57 eV. Made ten times faster both ways, it raises the growth a few cycles later from -0.00036 to 0.0024, the most of 23 tried that pile up no residue. Over the last 20 of 200 more cycles the mean growth is 0.0016 with that haste, and -0.00036 without."}}, "r²SCAN+rVV10": {"outcomes": {"50 to 100 °C": "no growth of Ir, with solid C favoured", "125 to 350 °C": "no growth of Ir, with solid IrO2 favoured", "375 to 575 °C": "self-limited growth", "600 to 650 °C": "etching"}, "°C": [100, 150, 200, 250, 300, 350, 400], "Ir in a cycle": [0, 0.015, 0, 0, 0, 0, 3.3], "Ir from the precursor alone, with no sink for its carbon": [0, 0, 0, 0, 0, 0, 0], "Ir from the precursor alone, if its residues can form solids, and its carbon graphite, with no barrier": [0, 0, 0.016, 0, 0, 0, 7.0], "still_changing_in_the_last_cycle": "125 °C", "earlier_cycles_that_did_grow_where_the_last_doesn't,_if_ten_or_more": {"50 °C": 16, "75 °C": 13}, "C left in broken ligands by its first dose": [12, 16, 16, 16, 17, 17, 17], "at_350_°C_where_the_cycles_give_no_growth": {"left_on_each_nm2": {"CHCHC*": 2.4, "CCHCHC(C)O*": 2.0, "O*": 1.9, "IrO3*": 1.9}, "most_limiting_step": "CCHCHC(C)O* → CCHCHCO* + C*, in the dose and purge of O2. Its barrier on the bare face is 1.76 eV. Made ten times faster both ways, it raises the growth a few cycles later from 0.0024 to 6, the most of 34 tried that pile up no residue. Over the last 20 of 200 more cycles the mean growth is 6 with that haste, and 0.0022 without."}}, "optB88-vdW": {"outcomes": {"50 to 75 °C": "no growth of Ir, with solid C favoured", "100 to 225 °C": "no growth of Ir, with solid IrO2 favoured", "250 to 400 °C": "self-limited growth", "425 to 650 °C": "etching"}, "°C": [100, 150, 200, 250, 300, 350, 400], "Ir in a cycle": [0, 0, 0, 18, 18, 14, 6.2], "Ir from the precursor alone, with no sink for its carbon": [0.007, 0.011, 0, 0, 0, 0, 0], "Ir from the precursor alone, if its residues can form solids, and its carbon graphite, with no barrier": [0.01, 0, 0.011, 0.014, 0, 0, 14], "still_changing_in_the_last_cycle": "50 to 75 °C", "C left in broken ligands by its first dose": [9.2, 14, 15, 16, 16, 16, 16], "at_225_°C_where_the_cycles_give_no_growth": {"left_on_each_nm2": {"CHCHC*": 3.8, "O*": 3.2, "IrO3*": 3.2, "CCHCHC(C)O*": 1.1}, "most_limiting_step": "None was confirmed. Making CCHCHC(C)O* → CCHCHCO* + C* ten times faster both ways raises the growth a few cycles later from 0.00074 to 0.011, the most of 29 tried that pile up no residue, but that gain fades. Over the last 20 of 200 more cycles the mean growth is 0.00053 with that haste, and 0.00058 without. No other step was followed so long."}}, "RPBE": {"outcomes": {"50 to 75 °C": "no growth of Ir, with solid C favoured", "100 to 225 °C": "etching, with solid C favoured", "250 to 650 °C": "etching"}, "°C": [100, 150, 200, 250, 300, 350, 400], "Ir in a cycle": [-0.31, -1.7, -7.6, -430, -4600, -12000, -23000], "Ir from the precursor alone, with no sink for its carbon": [0, 0.025, 0, 0, 0, 0, 0], "Ir from the precursor alone, if its residues can form solids, and its carbon graphite, with no barrier": [0, 0.025, 0.01, 0.015, 0, 19, 16], "C left in broken ligands by its first dose": [2.1, 4.4, 7.9, 14, 14, 14, 14], "at_75_°C_where_the_cycles_give_no_growth": {"left_on_each_nm2": {"O2*": 7.8, "IrO(Cp)*": 0.99, "IrO*": 0.81, "(Cp)*": 0.8}}}, "rev-vdW-DF2, if every adsorbate crowds every other": {"50 to 100 °C": "no growth of Ir, with solid C favoured", "125 to 275 °C": "no growth of Ir, with solid IrO2 favoured", "300 to 350 °C": "no growth of Ir, with solid C favoured", "375 °C": "etching, with solid C favoured", "400 to 650 °C": "etching"}}, "one_simulated_cycle": {"about": "Cycle 6 of rev-vdW-DF2's simulation at 325 °C, on each nm². Only the largest amounts are given.", "doses": [{"dose": "Ir(C2H4)2Cp", "gases_given_off_less_taken_up": {"C2H4(g)": 16, "Ir(C2H4)2Cp(g)": -9.3, "CpH(g)": 6.2, "H2(g)": 3.5, "CO(g)": 3.4, "H2O(g)": 2.6, "CO2(g)": 0.52}, "left_after_its_purge": {"CCHCHC(C)O*": 2.4, "CHCHC*": 1.5, "O*": 0.96, "C2*": 0.18}}, {"dose": "O2", "gases_given_off_less_taken_up": {"O2(g)": -22, "CO2(g)": 17, "H2O(g)": 3.9, "IrO3(g)": 0.095}, "left_after_its_purge": {"IrO2*": 2.1, "IrO3*": 1.7, "O*": 1.1, "IrO*": 0.097}}]}, "simulated_window_up_to_400_°C": {"rev-vdW-DF2": "275 to 375 °C", "r²SCAN+rVV10": "375 to 400 °C", "optB88-vdW": "250 to 400 °C", "RPBE": "none", "agreement": "The functionals disagree on whether there is one.", "rev-vdW-DF2, if every adsorbate crowds every other": "none", "what the precursor's own deposition leaves of each window if its carbon can also become graphite with no barrier": {"rev-vdW-DF2": "275 to 375 °C", "r²SCAN+rVV10": "375 °C", "optB88-vdW": "250 to 375 °C"}, "caveat": "Within rev-vdW-DF2's window, a long dose of the precursor by itself favours solid C. It might go on decomposing on that solid, which the model can't show, so a real window may end far lower.", "solids_within_a_cycle": "At 325 °C rev-vdW-DF2 favours solid C after Ir(C2H4)2Cp, by 0.95 eV an atom; and IrO2 after O2, by 0.40 eV an atom. The model keeps such atoms on top, for another dose to remove, so a real film may be less pure, or that solid."}}